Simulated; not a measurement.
{"formula": "LiI", "space_group": "Fm-3m", "property": "the elastic constants, and the bulk, shear and Young's moduli, in a hybrid", "method": {"name": "small strains in a hybrid, starting from the crystal as relaxed in HSEsol", "program": "dft", "run_in": "HSEsol", "as_run": ["The DFT code strained the relaxed crystal in HSEsol. Its stresses are corrected for a coarse k-mesh by runs of r²SCAN."], "in_general": "The crystal is strained slightly along each independent direction, in the hybrid that relaxed it and its own magnetic order. Each cell's atoms are relaxed on a coarse k-mesh, and r²SCAN's change of stress on a fine one corrects for that, except in a magnetic or correlated insulator, or where a strain nearly closes r²SCAN's gap. The moduli are Hill's means at 0 K. The DFT code relaxes the crystal and each strained cell's atoms, and gives the stresses. Our own scripts combine them and fit the constants."}, "notes": ["The DFT code strained the relaxed crystal in HSEsol. Its stresses are corrected for a coarse k-mesh by runs of r²SCAN."], "structure": {"cell": {"a": 5.928}, "sites": [["Li", "4a", 0, 0, 0], ["I", "4b", 0.5, 0.5, 0.5]], "relaxed_in": "HSEsol", "starting_structure": "a measured one from the Crystallography Open Database"}, "values": {"bulk_modulus_in_GPa": 22, "shear_modulus_in_GPa": 15, "Young's_modulus_in_GPa": 36}, "notes_on_the_results": {"notes": ["Elastic constants in GPa (atoms relaxed under strains of about 1%): C₁₁ = 39.8, C₁₂ = 13.0, C₄₄ = 15.6.", "A polycrystal, by Hill's mean: bulk modulus 21.9 GPa, shear modulus 14.7 GPa, Young's modulus 36.0 GPa, Poisson's ratio 0.23.", "Held at the hybrid's lattice and not its own, and with its atoms relaxed, r²SCAN gives a bulk modulus of 25.5 GPa and a shear modulus of 16.2 GPa."]}, "run_times": {"this_calculation": ["r²SCAN relaxation in a fixed cell for the elastic constants, 3 runs (2 atoms, 7×7×7 k-mesh, 1 step): 1 to 2 s each on 4 vCPUs (AMD EPYC), summing to 5 s.", "HSEsol relaxation in a fixed cell for the elastic constants, 2 runs (2 atoms, 4×4×4 k-mesh, 1 step): 5 s each on 16 vCPUs (AMD EPYC).", "r²SCAN single point for the elastic constants, 4 runs (2 atoms): from 1 s (4×4×4 k-mesh) to 1 s (7×7×7 k-mesh) on 4 vCPUs (AMD EPYC), summing to 4 s.", "Together these used 3.3 vCPU-minutes."]}}